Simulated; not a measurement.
{"formula": "YMgZn10", "space_group": "Pmmm", "property": "electric field gradients and quadrupole couplings", "method": {"name": "r²SCAN", "program": "dft", "known_error": "In our tests on 74 crystals, 83 quadrupole couplings of various elements lay typically 10% from the measured ones, and within 25% four times in five, though small ones can be far off."}, "notes": ["The gradients are for atoms at rest. Vzz is the tensor's principal value of largest size. A coupling is the size of eQVzz/h, for the isotope's tabulated quadrupole moment Q (Stone, IAEA, INDC(NDS)-0833, 2021). A site's number counts its element's sites in the structure's order."], "caution": "Some of these results are doubtful; see the notes after them.", "values": {"sites": {"Y": {"Vzz_1e21_V_per_m2": 1.23, "asymmetry": 0.45}, "Mg": {"Vzz_1e21_V_per_m2": 1.13, "asymmetry": 0.09, "isotope": "25Mg", "quadrupole_coupling_size_MHz": 5.44, "highest_NQR_line_MHz": 1.63}, "Zn1": {"Vzz_1e21_V_per_m2": 5.95, "asymmetry": 0.13, "Vzz_axis": "along b", "isotope": "67Zn", "quadrupole_coupling_size_MHz": 17.5, "highest_NQR_line_MHz": 5.25}, "Zn2": {"Vzz_1e21_V_per_m2": -2.54, "asymmetry": 0.02, "Vzz_axis": "along b", "isotope": "67Zn", "quadrupole_coupling_size_MHz": 7.5, "highest_NQR_line_MHz": 2.25}, "Zn3": {"Vzz_1e21_V_per_m2": 2.94, "asymmetry": 0.73, "Vzz_axis": "along b", "isotope": "67Zn", "quadrupole_coupling_size_MHz": 8.68, "highest_NQR_line_MHz": 2.4}, "Zn4": {"Vzz_1e21_V_per_m2": 3.11, "asymmetry": 0.92, "Vzz_axis": "along c", "isotope": "67Zn", "quadrupole_coupling_size_MHz": 9.17, "highest_NQR_line_MHz": 2.46}, "Zn5": {"Vzz_1e21_V_per_m2": 1.08, "asymmetry": 0.37, "Vzz_axis": "at 79° to its shortest bond (to Zn)", "isotope": "67Zn", "quadrupole_coupling_size_MHz": 3.17, "highest_NQR_line_MHz": 0.928}}}, "structure": {"cell": {"a": 4.192, "b": 5.137, "c": 9.048}, "sites": [["Y", "1a", 0, 0, 0], ["Mg", "1g", 0, 0.5, 0.5], ["Zn", "1d", 0.5, 0, 0.5], ["Zn", "1f", 0.5, 0.5, 0], ["Zn", "2q", 0, 0, 0.3437], ["Zn", "2r", 0, 0.5, 0.185], ["Zn", "4v", 0.5, 0.2434, 0.2427]], "relaxed_in": "r²SCAN", "starting_structure": "a calculated one from the Alexandria database"}, "ground_state": {"method": "r²SCAN", "program": "dft", "energy_above_hull_meV_per_atom": 56, "magnetic_order": "none"}, "notes_on_the_results": {"notes": ["At Zn5, a coarser mesh of k-points changes the gradient by 8%.", "At Y and Mg, a coarser mesh of k-points may change the gradient by up to a quarter, or by 0.04 × 10²¹ V/m² where it is small.", "Where the asymmetry is near 1, Vzz's sign and axis say little."]}, "run_times": {"this_property": ["r²SCAN single point with electric field gradients (12 atoms, 990 k-points): 23 s on 16 vCPUs (AMD EPYC).", "r²SCAN single point with electric field gradients (12 atoms, 448 k-points): 30 s on 4 vCPUs (AMD EPYC).", "Together these used 8.1 vCPU-minutes."]}}